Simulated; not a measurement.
{"formula": "Co2RuZnN", "space_group": "P4/mmm", "property": "plasma frequency and Fermi velocity", "method": {"name": "r²SCAN", "program": "The DFT code and BoltzTraP2 26.3.1", "known_error": "In our tests on 28 metals, its plasma frequencies missed the measured ones by 13% in the median and were mostly too high, most of all in the magnets Fe and FeSn, at 1.7 and 2.6 times the measured."}, "notes": ["BoltzTraP2 interpolated the bands from 440 irreducible k-points. The sums over the Fermi surface are at 300 K, without spin–orbit coupling. The plasma frequency is Drude's, unscreened. All electrons are taken to have one mean free path λ, which isn't calculated. Correlations that make electrons heavier are left out.", "These are the figures of the magnetic order that is given, and can change much with that order.", "The remaining notes are on the crystal's structure and ground state.", "r²SCAN can give a metal moments that are too large, or that the real one lacks, and can choose the wrong order."], "structure": {"cell": {"a": 3.743, "c": 3.96}, "sites": [["Co", "2e", 0, 0.5, 0.5], ["Ru", "1a", 0, 0, 0], ["Zn", "1c", 0.5, 0.5, 0], ["N", "1b", 0, 0, 0.5]], "relaxed_in": "r²SCAN", "starting_structure": "a calculated one from the Alexandria database"}, "values": {"plasma_frequency_eV": 2.66, "rms_fermi_velocity_1e5_m_per_s": 2.53, "resistivity_times_mean_free_path_1e-16_ohm_m2": 19.2, "lowest_plasma_frequency_eV": 2.56, "highest_plasma_frequency_eV": 2.85, "resistivity_times_mean_free_path_along_best_axis_1e-16_ohm_m2": 16.6, "resistivity_times_mean_free_path_along_worst_axis_1e-16_ohm_m2": 20.8}, "ground_state": {"method": "r²SCAN", "program": "dft", "energy_above_hull_meV_per_atom": 48, "magnetic_order": "antiferromagnetic"}, "notes_on_the_results": {"notes": ["The plasma frequency is 2.56 eV in the ab plane and 2.85 along c, with a root mean square of 2.66. On their own k-mesh, these sums have 0.47 states per eV and atom at the Fermi level.", "The resistivity times λ is 20.8 × 10⁻¹⁶ Ω m² in the ab plane and 16.6 along c, with a harmonic mean of 19.2."]}, "run_times": {"this_property": ["r²SCAN single point with band energies, 5 runs (10 atoms, 784 k-points, spin-polarised): from 9 s (bands at 75 k-points) to 20 s (bands at 440 k-points) on 16 vCPUs (AMD EPYC), summing to 78 s.", "BoltzTraP2, band interpolation and Boltzmann transport, 3 runs (10 atoms, 8 bands): from 4 s (75 irreducible k-points) to 5 s (440 irreducible k-points) on 4 vCPUs (AMD EPYC), summing to 13 s.", "Together these used 22 vCPU-minutes."]}}